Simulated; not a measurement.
{"formula": "Rb3Ta2AsS11", "space_group": "Cc", "property": "an insulator's quasiparticle gap, as photoemission measures it", "method": {"name": "a repeat of G₀W₀, starting from the crystal as relaxed in r²SCAN+rVV10", "program": "VASP 6.6.1", "settings": {"start": "r²SCAN"}, "as_run": ["VASP couldn't repeat G₀W₀ from r²SCAN. Its runs for the basis gave no result. GW on this cell needed more memory than we give it."], "the_first_calculation_in_general": "One step of many-body perturbation theory corrects a starting functional's band edges for screened exchange and correlation. Excitons, phonons and spin–orbit coupling, which usually lower absorption edges, are left out. Started from r²SCAN it averaged 0.1 eV above 24 simple solids' measured gaps, and started from HSE06 0.3, scattering by 0.2. From r²SCAN, shallow filled d levels left gaps too narrow, by 1.4 eV in CuCl and 0.5 in ZnO, probably partly because our basis is incomplete. Our DFT code calculates the quasiparticle levels. Our own scripts extrapolate them in plane waves and k-points, interpolate the corrections onto the crystal's denser bands, and for heavy atoms may estimate spin–orbit coupling from its effect in r²SCAN."}, "structure": {"cell": {"a": 14.492, "b": 12.793, "c": 9.602, "beta": 99.45}, "sites": [["Rb", "4a", 0, 0.0655, 0], ["Rb", "4a", 0.1175, 0.4188, 0.7573], ["Rb", "4a", 0.2478, 0.0782, 0.6701], ["Ta", "4a", 0.1998, 0.2303, 0.2773], ["Ta", "4a", 0.3851, 0.2928, 0.091], ["As", "4a", 0.4656, 0.1568, 0.8296], ["S", "4a", 0.0317, 0.1672, 0.681], ["S", "4a", 0.0959, 0.3047, 0.074], ["S", "4a", 0.1177, 0.3424, 0.4293], ["S", "4a", 0.1328, 0.0826, 0.3308], ["S", "4a", 0.202, 0.2085, 0.0217], ["S", "4a", 0.2986, 0.4566, 0.0359], ["S", "4a", 0.3052, 0.4057, 0.2415], ["S", "4a", 0.332, 0.2509, 0.473], ["S", "4a", 0.3658, 0.1673, 0.3024], ["S", "4a", 0.3997, 0.3151, 0.8379], ["S", "4a", 0.4012, 0.1032, 0.0196]], "relaxed_in": "r²SCAN+rVV10", "starting_structure": "a measured one from the Crystallography Open Database"}, "values": {}, "notes_on_the_results": {"notes": ["VASP couldn't repeat G₀W₀ from r²SCAN. Its runs for the basis gave no result. GW on this cell needed more memory than we give it.", "On its main run's k-points VASP gives 3.50 eV and our DFT code 3.50. VASP's figure is set aside, since the two codes' PAW files differ in so small a basis."]}, "run_times": {"this_calculation": ["VASP, G₀W₀@r²SCAN quasiparticle energies with their ground state, 2 runs (34 atoms, 1 k-point): 34 min (2,280 bands, 105 eV screening cutoff) and 39 min (2,160 bands, 100 eV screening cutoff) on 60 vCPUs.", "VASP, G₀W₀@r²SCAN quasiparticle energies with their ground state, out of memory (34 atoms, 1 k-point, 165 eV screening cutoff): 2.5 min on 60 vCPUs (Intel Xeon).", "Together these used 76 vCPU-hours."]}}